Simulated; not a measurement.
{"series": "β-Hydride elimination from OMe in MH3(OMe), in the gas", "what_changes": "the central atom, M", "about": "These values are gathered from the members' own records, and the series may have further members that aren't given here. A pair of members is compared in the methods that have both. The methods disagree on it if two put it in opposite orders, each by more than any stated margin, and it's otherwise too close to tell if one is within that margin. Signs are counted likewise. A percentage is null where the mean size is within the margin. Agreement between methods doesn't show that they're right.", "quantities": [{"quantity": "the reaction's enthalpy at 298 K, in kJ/mol", "methods_and_checks": ["Single points, in Gaussian bases, on PBE0-D3(BJ) structures, with shared vibrational and spin–orbit terms. CCSD(T) is in a triple-zeta basis, with MP2's correction to quadruple zeta. A member may never have been made. The check that follows covers only the members that are marked as within it. On 16 measured enthalpies of reductive elimination (of H2, CH4, SiH4 or a halogen, mostly from groups 13 and 14), ωB97M-V is off by a mean of 11 kJ/mol (3.7%), and passes the marks that were set beforehand."], "members": [{"member": "SiH3(OMe)", "ωB97M-V": 169.3, "PBE0-D3(BJ)": 174.0, "r²SCAN-D4": 173.1, "ωB97M(2)": 166.9, "CCSD(T)": 167.0}, {"member": "GeH3(OMe)", "note": "In PBE0-D3(BJ), the saddle keeps 1 stray imaginary mode, of up to 58i cm⁻¹, which pushing the atoms that way didn't remove.", "ωB97M-V": 102.2, "PBE0-D3(BJ)": 109.8, "r²SCAN-D4": 107.6, "ωB97M(2)": 102.5, "CCSD(T)": 100.1}, {"member": "SnH3(OMe)", "ωB97M-V": 96.4, "PBE0-D3(BJ)": 103.8, "r²SCAN-D4": 104.8, "ωB97M(2)": 97.0, "CCSD(T)": 95.2}], "agreement": {"margin": 4.0, "all methods": {"on_each_member's_sign": {"agree": 3, "disagree": 0}, "on_each_pair's_order": {"agree": 2, "disagree": 0, "too_close_to_tell": 1}}, "PBE0-D3(BJ) against ωB97M-V": {"on_each_member's_sign": {"agree": 3, "disagree": 0}, "on_each_pair's_order": {"agree": 3, "disagree": 0}, "mean_difference": 6.57, "mean_absolute_difference_as_percent_of_the_mean_size": 5.4, "mean_absolute_difference_in_changes_between_members_as_percent_of_their_mean_size": 4.0}, "r²SCAN-D4 against ωB97M-V": {"on_each_member's_sign": {"agree": 3, "disagree": 0}, "on_each_pair's_order": {"agree": 2, "disagree": 0, "too_close_to_tell": 1}, "mean_difference": 5.87, "mean_absolute_difference_as_percent_of_the_mean_size": 4.8, "mean_absolute_difference_in_changes_between_members_as_percent_of_their_mean_size": 6.3}, "ωB97M(2) against ωB97M-V": {"on_each_member's_sign": {"agree": 3, "disagree": 0}, "on_each_pair's_order": {"agree": 3, "disagree": 0}, "mean_difference": -0.5, "mean_absolute_difference_as_percent_of_the_mean_size": 0.9, "mean_absolute_difference_in_changes_between_members_as_percent_of_their_mean_size": 4.1}, "CCSD(T) against ωB97M-V": {"on_each_member's_sign": {"agree": 3, "disagree": 0}, "on_each_pair's_order": {"agree": 3, "disagree": 0}, "mean_difference": -1.87, "mean_absolute_difference_as_percent_of_the_mean_size": 1.5, "mean_absolute_difference_in_changes_between_members_as_percent_of_their_mean_size": 1.5}}}, {"quantity": "the saddle point's enthalpy over the separate reactants at 298 K, in kJ/mol", "methods_and_checks": ["Single points, in Gaussian bases, on PBE0-D3(BJ) structures, with shared vibrational and spin–orbit terms. CCSD(T) is in a triple-zeta basis, with MP2's correction to quadruple zeta. A member may never have been made. The check that follows covers only the members that are marked as within it. A check on 9 measured activation energies (of β-hydride elimination from alkyls of B, Al and Ga, and of the decay of SiH4, Si2H6 and GeH4) missed its marks, as only 5 gave a saddle in PBE0. With ωB97M-V added for such saddles, 9 of the same cases give one, and ωB97M-V is off by a mean of 10 kJ/mol (6.3%), and most on Si2H6, whose saddle lies under its products. Its changes between like molecules are 83% off, and too few are clear for a verdict."], "members": [{"member": "SiH3(OMe)", "ωB97M-V": 307.3, "PBE0-D3(BJ)": 295.4, "r²SCAN-D4": 293.0, "ωB97M(2)": 312.8, "CCSD(T)": 315.6}, {"member": "GeH3(OMe)", "note": "In PBE0-D3(BJ), the saddle keeps 1 stray imaginary mode, of up to 58i cm⁻¹, which pushing the atoms that way didn't remove.", "ωB97M-V": 279.1, "PBE0-D3(BJ)": 268.9, "r²SCAN-D4": 266.4, "ωB97M(2)": 286.4, "CCSD(T)": 287.0}, {"member": "SnH3(OMe)", "ωB97M-V": 227.3, "PBE0-D3(BJ)": 217.8, "r²SCAN-D4": 212.3, "ωB97M(2)": 233.1, "CCSD(T)": 232.2}], "agreement": {"margin": 4.0, "all methods": {"on_each_member's_sign": {"agree": 3, "disagree": 0}, "on_each_pair's_order": {"agree": 3, "disagree": 0}}, "PBE0-D3(BJ) against ωB97M-V": {"on_each_member's_sign": {"agree": 3, "disagree": 0}, "on_each_pair's_order": {"agree": 3, "disagree": 0}, "mean_difference": -10.5, "mean_absolute_difference_as_percent_of_the_mean_size": 3.9, "mean_absolute_difference_in_changes_between_members_as_percent_of_their_mean_size": 3.0}, "r²SCAN-D4 against ωB97M-V": {"on_each_member's_sign": {"agree": 3, "disagree": 0}, "on_each_pair's_order": {"agree": 3, "disagree": 0}, "mean_difference": -14.0, "mean_absolute_difference_as_percent_of_the_mean_size": 5.2, "mean_absolute_difference_in_changes_between_members_as_percent_of_their_mean_size": 2.9}, "ωB97M(2) against ωB97M-V": {"on_each_member's_sign": {"agree": 3, "disagree": 0}, "on_each_pair's_order": {"agree": 3, "disagree": 0}, "mean_difference": 6.2, "mean_absolute_difference_as_percent_of_the_mean_size": 2.3, "mean_absolute_difference_in_changes_between_members_as_percent_of_their_mean_size": 2.2}, "CCSD(T) against ωB97M-V": {"on_each_member's_sign": {"agree": 3, "disagree": 0}, "on_each_pair's_order": {"agree": 3, "disagree": 0}, "mean_difference": 7.03, "mean_absolute_difference_as_percent_of_the_mean_size": 2.6, "mean_absolute_difference_in_changes_between_members_as_percent_of_their_mean_size": 4.3}}}]}